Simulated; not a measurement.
{"formula": "PtTeSe", "space_group": "P3m1", "property": "electric field gradients and quadrupole couplings", "method": {"name": "r²SCAN+rVV10", "program": "dft", "known_error": "In our tests on 74 crystals, 83 quadrupole couplings of various elements lay typically 10% from the measured ones, and within 25% four times in five, though small ones can be far off."}, "notes": ["The gradients are for atoms at rest. Vzz is the tensor's principal value of largest size.", "Spin–orbit coupling is left out, which can move the gradients at and beside Pt and Te. In our tests it moved some heavy elements' by next to nothing, and Bi's in Bi₂Se₃ by over half."], "caution": "Some of these results are doubtful; see the notes after them.", "values": {"sites": {"Pt": {"Vzz_1e21_V_per_m2": null}, "Te": {"Vzz_1e21_V_per_m2": -7.58, "asymmetry": 0.0}, "Se": {"Vzz_1e21_V_per_m2": -1.52, "asymmetry": 0.0, "Vzz_axis": "along c"}}}, "structure": {"cell": {"a": 3.905, "c": 5.142}, "sites": [["Pt", "1a", 0, 0, 0], ["Te", "1b", "1/3", "2/3", 0.2698], ["Se", "1c", "2/3", "1/3", 0.7543]], "relaxed_in": "r²SCAN+rVV10", "starting_structure": "a calculated one from the Materials Project"}, "ground_state": {"method": "r²SCAN+rVV10", "program": "dft", "energy_above_hull_meV_per_atom": 14, "magnetic_order": "none"}, "notes_on_the_results": {"notes": ["In 10²¹ V/m², Vzz comes out as +8.25 (asymmetry 0.00) at Pt. That isn't given as a value, since it's what is left of large parts that cancel, on which our codes have disagreed.", "By Löwdin's projections, Se's p orbital along the axis of Vzz holds 1.48 electrons, and the two across it 1.47 each on average. These counts move charge from anions to cations, so they compare only between sites with like neighbours, and to about 0.03 electron. In our tests an imbalance of under 0.2 electron followed the gradient poorly.", "At Te, a coarser mesh of k-points may change the gradient by up to a quarter, or by 0.04 × 10²¹ V/m² where it is small."]}, "run_times": {"this_property": ["r²SCAN+rVV10 single point with electric field gradients, 2 runs (3 atoms): 12 s (6,174 k-points) and 25 s (18,502 k-points) on 16 vCPUs (AMD EPYC).", "r²SCAN+rVV10 single point (3 atoms, 3,757 k-points): 32 s on 4 vCPUs (AMD EPYC).", "Together these used 12 vCPU-minutes."]}}